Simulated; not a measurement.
{"formula": "C6H5O3PSn", "space_group": "Cc", "property": "Bader charges", "method": {"name": "r²SCAN+rVV10, with Bader's analysis of the density", "program": "our DFT code", "known_error": "In our tests on over 100 crystals, our DFT code's and VASP's mean charges of an element differed by 0.01 e in the median, and by about 0.3 e at most, in perchlorates, where our DFT code's match a calculation with all the electrons."}, "notes": ["Sites are numbered by element in the order of the structure's list, and are given only where an element's atoms differ by 0.05 e or more.", "A Bader charge is not an oxidation state: in a salt it's usually smaller, and in an alloy it also counts how the atoms share the space.", "Our own script averages the atoms' charges, and gives any maximum of the density on a bond between two like atoms of a non-metal or metalloid to those atoms.", "The values leave out spin–orbit coupling.", "The remaining notes are on the crystal's structure and ground state.", "The gap in r²SCAN+rVV10 is typically 20 to 30% too narrow, by our tests."], "caution": "The crystal's structure or ground state is in some doubt; see the notes after the results.", "structure": {"cell": {"a": 4.873, "b": 23.131, "c": 6.821, "beta": 107.19}, "sites": [["Sn", "4a", 0, 0.0594, 0], ["H", "4a", -0.1525, 0.2487, 0.6152], ["H", "4a", 0.1969, 0.4138, 0.8509], ["H", "4a", 0.163, 0.3329, 0.6089], ["H", "4a", 0.1314, 0.1757, 0.6238], ["H", "4a", 0.0923, 0.2568, 0.3762], ["C", "4a", -0.1275, 0.2833, 0.7262], ["C", "4a", 0.065, 0.3763, 0.8572], ["C", "4a", 0.0456, 0.3307, 0.721], ["C", "4a", 0.2475, 0.1745, 0.5107], ["C", "4a", 0.2268, 0.2196, 0.3731], ["C", "4a", 0.4119, 0.1257, 0.5011], ["P", "4a", 0.3857, 0.0628, 0.6486], ["O", "4a", 0.1711, 0.0235, 0.497], ["O", "4a", 0.1808, 0.4669, 0.2241], ["O", "4a", 0.2795, 0.084, 0.8256]], "relaxed_in": "r²SCAN+rVV10", "starting_structure": "a measured one from the Crystallography Open Database"}, "values": {"mean_charges_e": {"Sn": 1.49, "H": 0.06, "C": -0.15, "P": 3.69, "O": -1.52}, "charges_of_unlike_sites_e": {"C1": -0.05, "C2": -0.06, "C3": -0.03, "C4": -0.04, "C5": -0.04, "C6": -0.7}, "mean_basin_volumes_Å3": {"Sn": 25.5, "H": 6.5, "C": 11.5, "P": 3.4, "O": 16.6}}, "ground_state": {"method": "r²SCAN+rVV10", "program": "our DFT code", "energy_above_hull_meV_per_atom": 118, "magnetic_order": "none"}, "notes_on_the_results": {"notes": ["The remaining notes are on the crystal's structure and ground state.", "The crystal's relaxation moved far from the starting structure.", "Its volume ends 7% smaller and its cell's b ends 6% shorter than in the measured structure from which it began. The calculation leaves out thermal and zero-point expansion."]}, "run_times": {"this_property": ["Our DFT code, r²SCAN+rVV10 single point with Bader charges (32 atoms, 120 k-points): 35 s on 16 vCPUs (AMD EPYC)."]}}